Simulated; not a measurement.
{"material": "amorphous Si₇₂Al₂₈ oxynitride with 37% N", "nominal_atomic_percent": {"Al": 10.9, "N": 22.6, "O": 38.48, "Si": 28.02}, "how_its_cells_were_made": "The learned potential PET-MAD-S 1.6 cooled 6 melts of about 102 atoms (starting temperature 3700 to 4300 K) at 81 to 94 K/ps, with its pressure corrected to DFT's, to 45% of their starting temperature, and then to 300 K in a few ps. VASP, in r²SCAN+rVV10 without spin, then relaxed each glass's atoms and volume at 0 K. Springs kept the hot anions from pairing. So fast a quench leaves more disorder than a real glass has, and the composition may really crystallise or unmix.", "cell": "Number 3 of 6. One cell's values scatter about the glass's.", "atoms_in_the_cell": {"Al": 11, "N": 23, "O": 40, "Si": 29}, "structure": {"method": "A learned potential's quench, last relaxed in r²SCAN+rVV10 by our DFT code.", "cubic_cell_side_angstrom": 10.776, "positions_angstrom": {"Al": [[3.02, 5.61, 7.64], [5.33, 10.53, 4.03], [0.69, 5.38, 4.51], [4.76, 7.07, 0.92], [10.77, 4.39, 8.48], [5.92, 0.67, 1.02], [10.27, 0.38, 4.05], [4.67, 7.61, 5.56], [7.34, 4.36, 4.76], [4.59, 9.7, 9.61], [2.36, 8.3, 0.49]], "N": [[7.9, 1.24, 7.41], [6.43, 9.09, 9.17], [1.82, 9.68, 1.57], [6.76, 3.33, 3.24], [10.32, 1.02, 5.82], [10.67, 0.6, 0.5], [10.49, 9.38, 4.51], [1.83, 9.73, 6.24], [9.14, 9.73, 9.71], [0.67, 8.66, 10.47], [6.39, 1.02, 4.95], [5.93, 4.22, 5.96], [7.69, 0.18, 0.5], [4.68, 0.56, 10.49], [0.68, 8.1, 7.93], [7.97, 8.3, 3.73], [8.53, 3.02, 5.09], [8.68, 0.95, 3.27], [2.07, 1.75, 6.88], [0.85, 6.94, 5.54], [9.56, 9.56, 1.98], [9.8, 3.16, 7.58], [10.69, 10.7, 8.03]], "O": [[10.43, 7.26, 2.78], [9.96, 4.99, 3.71], [2.05, 4.57, 0.96], [4.2, 3.34, 4.07], [4.12, 8.5, 0.08], [10.29, 5.35, 1.06], [8.8, 2.03, 9.79], [5.72, 10.36, 7.07], [6.53, 7.88, 6.44], [3.34, 7.36, 6.94], [2.27, 8.82, 3.92], [3.15, 4.37, 6.13], [0.25, 2.93, 1.79], [5.27, 5.78, 10.64], [4.71, 4.69, 8.21], [5.0, 2.19, 1.58], [8.3, 9.62, 6.95], [1.62, 4.43, 7.76], [9.12, 7.43, 6.2], [7.41, 8.3, 0.85], [5.66, 7.29, 2.36], [4.98, 9.02, 4.72], [2.98, 5.88, 9.39], [1.07, 0.76, 3.09], [4.38, 4.72, 2.08], [3.02, 6.85, 1.49], [2.07, 5.25, 3.5], [5.37, 2.12, 7.45], [0.6, 3.69, 5.49], [2.41, 1.74, 0.9], [8.09, 6.14, 2.08], [4.47, 6.09, 4.79], [10.12, 5.86, 7.89], [0.27, 3.73, 10.01], [3.78, 0.18, 3.24], [3.16, 9.42, 8.62], [6.41, 10.51, 2.5], [3.98, 3.35, 10.23], [7.19, 3.7, 8.43], [7.43, 6.05, 4.75]], "Si": [[1.06, 0.45, 6.78], [7.62, 9.31, 10.37], [4.49, 4.52, 5.15], [1.91, 3.31, 6.56], [6.32, 1.05, 6.64], [9.64, 8.56, 3.34], [1.13, 8.63, 5.06], [6.79, 9.22, 7.49], [9.64, 5.86, 2.42], [8.39, 2.6, 8.32], [2.85, 5.34, 2.13], [0.22, 9.72, 0.96], [7.79, 7.46, 5.31], [2.3, 8.66, 7.5], [10.71, 9.21, 9.04], [5.84, 3.68, 7.51], [9.24, 0.19, 7.1], [8.14, 10.58, 2.18], [9.93, 2.79, 5.95], [2.4, 10.19, 3.04], [7.56, 2.0, 4.09], [5.16, 3.42, 2.74], [9.2, 0.6, 10.4], [0.93, 1.5, 1.51], [3.88, 1.94, 0.25], [0.52, 4.14, 0.73], [10.55, 7.04, 6.91], [4.22, 4.92, 9.82], [7.23, 7.49, 2.31]]}}, "density": {"method": "The volume that VASP's r²SCAN+rVV10 gave after the learned potential's quench.", "known_error": "It was 4% from the measured density (root mean square) in 45 oxide glasses and dense films.", "g_per_cm3": 2.75}, "thermal_conductivity": {"method": "Calculated by the harmonic theory of Allen and Feldman, in r²SCAN+rVV10 without spin, by our plane-wave PAW DFT code. That relaxed the cell's atoms again at its volume, to 0.003 eV/Å, and found its force constants by perturbation theory, at 500 eV and Γ. They were interpolated to 4×4×4 wavevectors, with the long-ranged forces of the Born charges. A mode's diffusivity sums its couplings to the others by the heat flux, and we gave that sum's delta function a Gaussian's standard deviation of 1.6 meV, which is four spacings of the lower half of the modes. The modes have Bose–Einstein statistics, and the structure is frozen at every temperature. Anharmonicity, the long free paths of sound waves, any electrons' heat and a film's interfaces are left out.", "known_error": "It usually reads low, and it failed its check on films. For about 55 bulk oxide glasses at room temperature, it gave a median 0.8 of the measured value, and 0.65 to 1.1 for eight in ten. About a quarter of those were measured as diffusivities, which we multiplied by our own heat capacities. For 19 oxide and nitride films the median was 0.8 too, but that range was 0.5 to 1.6, and it predicted the changes between one laboratory's films no better than assuming none. In–Zn and In–Ga–Zn oxides read 0.45 to 0.75, and no oxide of Hf or Zr could be checked. Other temperatures are nearly unchecked, and the cold values can be much lower still, as Si₃N₄'s was at 100 K.", "cautions": ["Some of these results are doubtful; see the notes after them."], "at_300_k_w_per_m_k": 1.11, "along_x_y_and_z_at_300_k_w_per_m_k": [1.08, 1.11, 1.14], "by_temperature_w_per_m_k": {"100 K": 0.447, "150 K": 0.691, "200 K": 0.874, "250 K": 1.01, "300 K": 1.11, "400 K": 1.25, "500 K": 1.33, "600 K": 1.38}, "notes_on_the_results": {"cautions": ["In this cell, halving or doubling the Gaussian changes the value at 100 K by 10%."]}}, "dielectric_response": {"method": "Perturbation theory in r²SCAN+rVV10 by our DFT code, on a shifted 2×2×2 mesh, with the ions' part from the harmonic modes at Γ. One soft mode can dominate that part in a cell.", "known_error": "These weren't themselves checked against measurements. In 356 oxide cells both constants were a median 2% above those of a method in VASP, whose static constant erred by about 25% against measured oxides. That one was 1.6 to 1.8 times too high for five of nine films with much La or Zr, and only 0.4 to 0.6 of the four highest measured constants, those of Nb₂O₅, SrTa₂O₆, LaLuO₃ and a bismuth borate.", "electronic_dielectric_constant": 2.98, "static_dielectric_constant": 6.41, "mean_born_charges_e": {"Al": 2.82, "N": -2.14, "O": -1.82, "Si": 3.14}}, "run_times": ["r²SCAN+rVV10 relaxation, perturbation theory with a field and Allen–Feldman sums in our DFT code (103 atoms): 390 s on 16 vCPUs (AMD EPYC)."]}